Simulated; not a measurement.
{"conductor": "Cu (fcc)", "boundary": "Σ7 (321)[-111] symmetric tilt boundary", "disorientation_deg": 38.2, "guest": "Ta", "series": ["The resistance that guests add to the Σ7 (321)[-111] symmetric tilt boundary of Cu (fcc)", "The resistance that Ta adds to conductors' grain boundaries"], "method": "Landauer transmission at zero bias between two semi-infinite perfect crystals, from plane-wave PAW DFT in our DFT code, in r²SCAN, PBEsol and LAK (the meta-GGA of Lebeda, Aschebrock and Kümmel), all on one structure. The junction's potential comes from a slab of 99 atoms, with about 15 Å or more of each crystal, k-points that span 38 Å or more, a Gaussian smearing of 0.1 eV and no search for lower electronic states. Each crystal's potential comes from a bulk run of its own. The plane waves fade out smoothly around 450 eV in r²SCAN, 360 eV in PBEsol and 570 eV in LAK. The conductance per area, G, is averaged over the electrons' energies at 300 K, with the atoms at rest, and is summed over 728 inequivalent k-points in r²SCAN, which the program refined. With G₁ and G₂ the perfect crystals' ballistic conductances, the specific resistance is 1/G − (1/G₁ + 1/G₂)/2, a formula that takes the arriving electrons' directions to be randomised. 1 fΩ m² is 10⁻¹⁵ Ω m². Those sizes and methods are of the cell with 4.18 guests per nm². The clean boundary has the same cutoffs, in its own repeat.", "structure_found_by": "The clean boundary is flat, ordered and at 0 K. 1,609 trials on interatomic potentials, ranked by the learned potential PET-MAD, proposed its forms. r²SCAN relaxed the best in a periodic bicrystal, whose boundaries are about 12 Å apart, and this is the lowest that ended soundly, or the simplest that ties with it. It was then set between two perfect crystals at r²SCAN's lattice, which were held at the offset of that bicrystal's grains, and r²SCAN relaxed the 18 Å between them again, in a slab with about 7 Å or more of each. At 1.05 guests per nm², a learned potential proposed the guest's sites, r²SCAN relaxed 7 of them, and the lowest sound one was taken. Each denser cell starts from that site in a smaller repeat, with no new search, so it needn't be the lowest form at its coverage, and whether it would form wasn't calculated. Every cell was relaxed as a bicrystal with guests at one of its two boundaries, whose grains could part and slide, and then between perfect crystals as the clean one was. The guests are an ordered array, and not a random one. The dilute guest had no moment over 0.1 μB, so no cell has spin.", "tests": "On 15 ordered grain boundaries in 11 conductors, 25 Å of each crystal in the slab changed the resistance by at most 0.5%. Relaxing a region about 10 Å thicker around each of those boundaries changed its resistance by at most 2%. As a second code, SIESTA with TBtrans repeated 200 of our smaller ordered boundaries in PBEsol, on the same structures and by the same formula. Of those, 95 had a guest, and 183 were drawn at random. It gave no result on 2 more. Our DFT code's whole resistance differed from SIESTA's by a median 1.3%, and by at most 20%. In seven null tests, in which the guest was the host's own atom in a shaken supercell, the resistance came within 1.5% of the clean boundary's, and our margin for a real change is twice that. Without the refined run, what the guests add in the main method moved by a median 0.2% of the clean boundary's resistance, and by at most 3%, in 51 cells of 19 cases. A null test at copper's coherent twin was then 3.6% off, so without that run the margin is 7% at a boundary that reflects under a tenth.", "lab_check": "We found no usable measurement of what a known amount of an impurity adds to a boundary's resistance. On elemental metals' clean boundaries this method missed its lab check, as in earlier studies, since real polycrystals resisted up to several times as much.", "the_dilute_site": {"about": "In r²SCAN, PBEsol and RPBE, on r²SCAN's structures, scaled to each method's lattice, at a fixed length and at 0 K. A negative energy favours the boundary over the guest's lowest site in the bulk. In 20 tests, twice the area moved such an energy by about 0.04 eV on average (3 to 6% of the mean size), and by 0.2 eV at most. The lab check above isn't of these energies.", "sort": "in place of Cu", "distance_from_the_boundary's_plane_A": 0.66, "segregation_energy_eV": {"r²SCAN": -0.78, "PBEsol": -0.79, "RPBE": -0.59}}, "by_coverage": [{"guests_per_nm2": 1.05, "guests'_spacing_along_their_rows_and_between_those_A": [9.1, 10.4], "doubts": ["Some of these results are doubtful; see the notes after them."], "results": {"r²SCAN": {"specific_resistance_fOhm_m2": 0.34, "conductance_per_fOhm_m2": 0.8241, "perfect_crystal's_ballistic_conductance_per_fOhm_m2": 1.14, "percent_of_channels_reflected": 28.0, "program's_estimate_of_the_k_sum's_error_in_the_conductance_percent": 0.7}, "PBEsol": {"specific_resistance_fOhm_m2": 0.339, "conductance_per_fOhm_m2": 0.825, "perfect_crystal's_ballistic_conductance_per_fOhm_m2": 1.15, "percent_of_channels_reflected": 28.0, "program's_estimate_of_the_k_sum's_error_in_the_conductance_percent": 0.7}, "LAK": {"specific_resistance_fOhm_m2": 0.34, "conductance_per_fOhm_m2": 0.8224, "perfect_crystal's_ballistic_conductance_per_fOhm_m2": 1.14, "percent_of_channels_reflected": 28.0, "program's_estimate_of_the_k_sum's_error_in_the_conductance_percent": 0.7}}, "clean_boundary's_specific_resistance_fOhm_m2": {"r²SCAN": 0.157, "PBEsol": 0.155, "LAK": 0.162}, "added_resistance_fOhm_m2": {"r²SCAN": 0.183, "PBEsol": 0.184, "LAK": 0.178}, "added_as_percent_of_the_clean": {"r²SCAN": 117, "PBEsol": 119, "LAK": 110}, "agreement": "All 3 methods with a value have it raise the resistance, by 110% to 119%.", "in_r²SCAN": {"guest's_neighbours_within_1.25_times_its_shortest_bonds_A": {"Cu": [2.56, 2.61, 2.65, 2.65, 2.65, 2.65, 2.68, 2.71, 2.72, 2.86, 2.91, 2.92, 3.03]}, "widening_over_the_clean_boundary_A": 0.02, "grains'_slide_from_the_start_A": 0.07, "largest_change_in_a_distance_under_3.5_A_from_the_start_A": 0.05, "guest's_Bader_charge_e": 1.25}, "notes_on_the_results": {"doubts": ["In r²SCAN and PBEsol and LAK this cell or the clean one lacks the second, refined self-consistent run, so their difference is less sure."]}}, {"guests_per_nm2": 4.18, "guests'_spacing_along_their_rows_and_between_those_A": [4.4, 5.5], "doubts": ["Some of these results are doubtful; see the notes after them."], "results": {"r²SCAN": {"specific_resistance_fOhm_m2": 0.693, "conductance_per_fOhm_m2": 0.6382, "perfect_crystal's_ballistic_conductance_per_fOhm_m2": 1.14, "percent_of_channels_reflected": 44.2, "program's_estimate_of_the_k_sum's_error_in_the_conductance_percent": 0.7}, "PBEsol": {"specific_resistance_fOhm_m2": 0.692, "conductance_per_fOhm_m2": 0.639, "perfect_crystal's_ballistic_conductance_per_fOhm_m2": 1.15, "percent_of_channels_reflected": 44.2, "program's_estimate_of_the_k_sum's_error_in_the_conductance_percent": 0.7}, "LAK": {"specific_resistance_fOhm_m2": 0.689, "conductance_per_fOhm_m2": 0.6389, "perfect_crystal's_ballistic_conductance_per_fOhm_m2": 1.14, "percent_of_channels_reflected": 44.0, "program's_estimate_of_the_k_sum's_error_in_the_conductance_percent": 0.7}}, "clean_boundary's_specific_resistance_fOhm_m2": {"r²SCAN": 0.157, "PBEsol": 0.155, "LAK": 0.162}, "added_resistance_fOhm_m2": {"r²SCAN": 0.536, "PBEsol": 0.537, "LAK": 0.527}, "added_as_percent_of_the_clean": {"r²SCAN": 342, "PBEsol": 346, "LAK": 325}, "agreement": "All 3 methods with a value have it raise the resistance, by 325% to 346%.", "in_r²SCAN": {"guest's_neighbours_within_1.25_times_its_shortest_bonds_A": {"Cu": [2.6, 2.6, 2.64, 2.66, 2.66, 2.67, 2.67, 2.68, 2.69, 3.01, 3.02, 3.06, 3.09, 3.1, 3.12, 3.19]}, "widening_over_the_clean_boundary_A": 0.04, "grains'_slide_from_the_start_A": 0.33, "largest_change_in_a_distance_under_3.5_A_from_the_start_A": 0.3, "guest's_Bader_charge_e": 1.26}, "notes_on_the_results": {"doubts": ["In r²SCAN and PBEsol and LAK this cell or the clean one lacks the second, refined self-consistent run, so their difference is less sure."]}}], "the_boundary": {"about": "In r²SCAN, for the clean boundary in the periodic bicrystal. A bond joins atoms within 3.05 Å. An atom is disturbed if its neighbours lie, as a root mean square, over a tenth of the shortest bond from their places in either grain.", "lattice_constants_A": [3.576, 3.576, 3.576], "energy_J_m2": 0.951, "excess_volume_A3_per_A2": 0.25, "repeat's_area_A2": 23.9, "the_boundary's_plane_is": "no mirror or glide plane", "disturbed_atoms_per_nm2": 41.8, "net_bonds_missing_per_nm2": 16.7, "shortest_distances_A": {"bicrystal": {"Cu–Cu": 2.31}, "bulk": {"Cu–Cu": 2.53}}}, "structure_at_4.18_guests_per_nm2": {"guest's_place_among_the_atoms_between_counted_from_0": 16, "repeat_in_the_plane_A": [[4.1288, 3.8621, 0.0], [-2.0644, 3.8621, 0.0]], "lower_crystal": {"fills_the_heights_below_A": 3.205, "vectors_A": [[-2.0644, 3.8621, 0.0], [-4.1288, -3.8621, 0.0], [0.0, -2.4828, 0.4778]], "atoms_A": [["Cu", -0.834, 3.99, 6.31]]}, "atoms_between_A": [["Cu", 1.228, 3.44, 3.443], ["Cu", -0.839, 4.817, 3.919], ["Cu", -0.839, 2.334, 4.405], ["Cu", 3.288, 3.718, 4.876], ["Cu", 1.219, 5.099, 5.353], ["Cu", 1.222, 2.614, 5.831], ["Cu", -0.843, 3.985, 6.31], ["Cu", 3.274, 5.369, 6.802], ["Cu", 1.224, 6.773, 7.273], ["Cu", 1.225, 4.274, 7.743], ["Cu", 1.218, 1.763, 8.188], ["Cu", -0.837, 3.141, 8.724], ["Cu", 3.239, 4.585, 9.265], ["Cu", 1.234, 5.987, 9.616], ["Cu", 1.2, 3.365, 10.082], ["Cu", -0.927, 4.792, 10.531], ["Ta", -0.705, 2.436, 11.735], ["Cu", 3.201, 3.669, 11.741], ["Cu", 1.146, 5.039, 11.75], ["Cu", -0.944, 4.785, 12.956], ["Cu", 1.172, 3.36, 13.409], ["Cu", 1.201, 5.989, 13.878], ["Cu", 3.207, 4.59, 14.212], ["Cu", -0.873, 3.143, 14.769], ["Cu", 1.176, 1.765, 15.3], ["Cu", 1.18, 4.278, 15.743], ["Cu", 1.177, 6.779, 16.214], ["Cu", 3.226, 5.371, 16.683], ["Cu", -0.895, 3.988, 17.179], ["Cu", 1.166, 2.618, 17.652], ["Cu", 1.162, 5.105, 18.129], ["Cu", 3.228, 3.724, 18.613], ["Cu", -0.901, 2.34, 19.081], ["Cu", -0.904, 4.825, 19.565], ["Cu", 1.159, 3.446, 20.038], ["Cu", 1.159, 5.928, 20.516], ["Cu", 3.22, 4.549, 20.999]], "upper_crystal": {"fills_the_heights_above_A": 21.233, "vectors_A": [[2.0644, -3.8621, 0.0], [4.1288, 3.8621, 0.0], [0.0, 2.4828, 0.4778]], "atoms_A": [["Cu", 3.219, 3.72, 18.605]]}}, "run_times": ["r²SCAN relaxation between two leads, in our DFT code (67 atoms): 10 s on one H200.", "r²SCAN relaxation of a bicrystal and its third vector, in our DFT code, 2 runs (200 atoms): 147 to 150 s each on 32 vCPUs (AMD EPYC, Intel Xeon).", "r²SCAN relaxation between two leads, in our DFT code, 2 runs (67 to 268 atoms): 97 to 423 s each on 32 vCPUs (AMD EPYC, AMD EPYC 9755).", "r²SCAN transmission in our DFT code, 2 runs (99 to 396 atoms): 106 to 455 s each on one H100.", "PBEsol transmission in our DFT code (396 atoms): 412 s on one H100.", "LAK transmission in our DFT code, 2 runs (99 to 396 atoms): 151 to 546 s each on one H100.", "PBEsol transmission in our DFT code, 2 runs (99 atoms): 566 to 2,897 s each on 32 vCPUs (AMD EPYC).", "r²SCAN relaxation of a bicrystal and its third vector, in our DFT code, 2 runs (50 atoms): 50 to 54 s each on 16 vCPUs (AMD EPYC, Intel Xeon 6975P-C).", "r²SCAN transmission in our DFT code (99 atoms): 867 s on 32 vCPUs (AMD EPYC).", "LAK transmission in our DFT code (99 atoms): 1,035 s on 32 vCPUs (AMD EPYC 9755)."]}